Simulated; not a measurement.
{"formula": "Ta4Mo3Cr", "space_group": "P4/mmm", "property": "optical response and colour of a metal", "method": {"name": "r²SCAN", "program": "dft", "known_error": "In our tests on 21 metals, its reflectance near 633 nm missed the measured one by 4 percentage points in the median, but by 19 to 28 in copper, TiN and AuAl₂, and in an earlier test by 38 in VN."}, "notes": ["The spectrum is that of independent particles, without local fields or spin–orbit coupling. The free electrons' damping isn't calculated, but taken as 0.1 eV. The transitions between bands are smeared by 0.1 eV, and their lifetimes, which would smooth peaks and dips, are left out.", "A reflectance is a flat surface's at normal incidence, and the colour is that of its mirror reflection in daylight. They and ε are means over polarisations. The film is free-standing and has that mean ε, and the sunlight is AM1.5G. The sphere is far smaller than the wavelength, and a value for a range is a mean over photon energy. The dip is the lowest clear local minimum from 390 to 750 nm, and its place is only rough.", "These are the figures of the magnetic order that is given, and can change much with that order. The plasma energy and colour can be far off if the moments are false.", "The lowest plasmon is taken as the first energy at which ε₁ rises through zero with an ε₂ under 2, or under 5 if that zero is sharp. The strongest peak of energy loss can lie far higher. Over 8 eV ε₁ often grazes zero, so the plasmon can be many eV wide, and another zero could have counted. Its energy hasn't been tested against measurement.", "The remaining notes are on the crystal's structure and ground state.", "r²SCAN puts the magnetic metals Cr, Fe and Co too low in energy beside many of their compounds, so one that has been made can seem unstable, most of all where that element is among its competing phases.", "r²SCAN can give a metal moments that are too large, or that the real one lacks, and can choose the wrong order."], "caution": "The crystal's structure or ground state is in some doubt; see the notes after the results.", "values": {"unscreened_plasma_energy_of_free_electrons_eV": 6.71, "least_unscreened_plasma_energy_over_polarisations_eV": 5.72, "polarisation_of_plasmon_and_onset": "across c", "lowest_plasmon_eV": 14.97, "interband_onset_eV": null, "reflectance_percent": {"450 nm": 51, "550 nm": 50, "633 nm": 53, "650 nm": 54}, "permittivity_at_633_nm": {"ε1": -0.58, "ε2": 18}, "dip_in_reflectance": {"wavelength_nm": 530, "reflectance_percent": 50}, "interband_ε2": {"0.5 eV": 76, "0.75 eV": 38, "1 eV": 35, "1.25 eV": 26, "1.5 eV": 18, "2 eV": 17, "3 eV": 21, "5 eV": 18}, "plasmonic_quality_−ε1/ε2_at_633_nm": 0.03, "colour_CIELAB": {"L*": 76, "a*": 2, "b*": -1, "C*": 2}, "sunlight_absorbed_by_an_opaque_piece_percent": 35, "daylight_through_a_10_nm_film_percent": 24, "width_of_hyperbolic_range_eV": 0.0, "absorption_of_a_small_sphere_in_water_um2_per_um3": {"400 to 700 nm": 12, "700 to 1350 nm": 4.9}, "mean_interband_ε2_from_800_to_2500_nm": 35}, "structure": {"cell": {"a": 3.191, "c": 12.742}, "sites": [["Ta", "2g", 0, 0, 0.127], ["Ta", "2g", 0, 0, 0.3799], ["Mo", "1c", 0.5, 0.5, 0], ["Mo", "2h", 0.5, 0.5, 0.2542], ["Cr", "1d", 0.5, 0.5, 0.5]], "relaxed_in": "r²SCAN", "starting_structure": "a calculated one from the Alexandria database"}, "ground_state": {"method": "r²SCAN", "program": "dft", "energy_above_hull_meV_per_atom": 49, "magnetic_order": "ferromagnetic", "kind_of_order_is_decided_in_this_method": false}, "notes_on_the_results": {"notes": ["The free electrons' plasma energy is 6.71 eV (7.2 across c and 5.7 along c). The plasmon is given for light polarised across c, where the crystal conducts best. That polarisation's ε₁ first rises through zero at 1.98 eV, but with an ε₂ of 19 that is too damped to count as a plasmon. The lowest zero that is sharp, or has little loss, is the plasmon at 14.97 eV.", "For light polarised across c, the ε₂ of the transitions between bands is already over 1 at 0.3 eV, the lowest energy that is looked at, so no onset is given. A clear window, in which it stays under 1 just above the plasmon, is looked for only where the plasmon lies under 5 eV.", "The absorption of a small sphere of it in water has no strong, clear peak between 0.5 and 5 eV, but rises to 30 μm² per μm³ by 5 eV. The sphere's plasmon needs ε₁ near −3.5 and a small ε₂.", "From 4.16 eV to 4.40 eV, ε₁ is negative for one polarisation and positive for another, and that is the widest of several such stretches. But to count as hyperbolic it has to be larger in size than ε₂ in both, and no such range is 0.05 eV wide. Within that stretch it comes nearest at 4.27 eV, where ε is −1.3 + 20i across c and 1.2 + 20i along c.", "The remaining notes are on the crystal's structure and ground state.", "The magnetic order is undecided, since the lowest states are too close to rank with confidence."]}, "run_times": {"this_property": ["r²SCAN single point with independent-particle optics (8 atoms, 1,024 k-points, 136 bands, k·p interpolation between the k-points, spin-polarised): 97 s on 16 vCPUs (AMD EPYC)."]}}